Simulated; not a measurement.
{"formula": "Y(SeO3)F", "space_group": "P2_1/m", "property": "Raman spectrum", "method": {"name": "harmonic modes at Γ, from force constants, Born charges and Raman tensors by perturbation theory in r²SCAN, with Placzek's formula for a powder's areas at 532 nm and 300 K, off resonance", "program": "The DFT code, with our own scripts for the modes, their symmetries and their areas", "known_error": "In our tests on 40 insulators, half of 110 measured Raman lines were met within 1.4%, and nine in ten within 7%; the line of largest area was the one that is measured strongest in 8 of 10 crystals (whose spectra we took from memory), and no efficiency was set against a measured one."}, "notes": ["Strongest means of largest area. Widths aren't calculated, and a narrow line may stand taller.", "Only a few kinds of bond are examined in naming a mode's motion, so it may also stretch others.", "The remaining notes are on the crystal's structure and ground state.", "A real form can lie above another if it is made at high pressure or temperature. DFT can also misrank two forms, as r²SCAN puts rutile above anatase, and hcp Co above bcc.", "The gap in r²SCAN is typically 20 to 30% too narrow, by our tests."], "caution": "The crystal's structure or ground state is in some doubt; see the notes after the results.", "values": {"lines_allowed_by_symmetry": 18, "strongest_line_cm-1": 866, "strongest_line_percent_of_area": 40, "strongest_line_efficiency_1e-9_per_cm_per_sr": 140, "total_efficiency_1e-9_per_cm_per_sr": 360, "lines": [{"frequency_cm-1": 49, "symmetry": "Ag", "area_percent_of_strongest": null, "kinetic_energy_and_motion": "Se 52%, O 26%, Y 19%; shifts SeO₃ groups"}, {"frequency_cm-1": 72, "symmetry": "Bg", "area_percent_of_strongest": "<1", "kinetic_energy_and_motion": "O 69%, Se 19%; turns SeO₃ groups"}, {"frequency_cm-1": 96, "symmetry": "Ag", "area_percent_of_strongest": 5, "kinetic_energy_and_motion": "Y 58%, F 24%"}, {"frequency_cm-1": 100, "symmetry": "Ag", "area_percent_of_strongest": "<1", "kinetic_energy_and_motion": "F 50%, Y 33%"}, {"frequency_cm-1": 103, "symmetry": "Bg", "area_percent_of_strongest": 3, "kinetic_energy_and_motion": "Se 40%, O 22%, F 22%"}, {"frequency_cm-1": 138, "symmetry": "Ag", "area_percent_of_strongest": 6, "kinetic_energy_and_motion": "Se 40%, Y 27%, F 18%"}, {"frequency_cm-1": 148, "symmetry": "Bg", "area_percent_of_strongest": 7, "kinetic_energy_and_motion": "F 54%, O 35%"}, {"frequency_cm-1": 186, "symmetry": "Ag", "area_percent_of_strongest": 12, "kinetic_energy_and_motion": "O 49%, Y 23%, F 17%"}, {"frequency_cm-1": 212, "symmetry": "Bg", "area_percent_of_strongest": 6, "kinetic_energy_and_motion": "Y 54%, O 33%"}, {"frequency_cm-1": 262, "symmetry": "Ag", "area_percent_of_strongest": 2, "kinetic_energy_and_motion": "O 52%, Y 26%, Se 21%; stretches Y–O"}, {"frequency_cm-1": 267, "symmetry": "Bg", "area_percent_of_strongest": 11, "kinetic_energy_and_motion": "O 64%, Y 24%; stretches Y–O"}, {"frequency_cm-1": 382, "symmetry": "Bg", "area_percent_of_strongest": 3, "kinetic_energy_and_motion": "O 91%; bends SeO₃ groups"}, {"frequency_cm-1": 407, "symmetry": "Ag", "area_percent_of_strongest": "<1", "kinetic_energy_and_motion": "F 85%; stretches Y–F"}, {"frequency_cm-1": 429, "symmetry": "Ag", "area_percent_of_strongest": 13, "kinetic_energy_and_motion": "O 77%, Se 21%; bends SeO₃ groups"}, {"frequency_cm-1": 496, "symmetry": "Ag", "area_percent_of_strongest": 21, "kinetic_energy_and_motion": "O 86%; bends SeO₃ groups"}, {"frequency_cm-1": 723, "symmetry": "Bg", "area_percent_of_strongest": 25, "kinetic_energy_and_motion": "O 85%; stretches Se–O antisymmetrically"}, {"frequency_cm-1": 786, "symmetry": "Ag", "area_percent_of_strongest": 37, "kinetic_energy_and_motion": "O 83%, Se 16%; stretches Se–O antisymmetrically"}, {"frequency_cm-1": 866, "symmetry": "Ag", "area_percent_of_strongest": 100, "kinetic_energy_and_motion": "O 92%; stretches Se–O symmetrically"}], "optical_modes_by_where_symmetry_allows_them": {"Raman": "11Ag + 7Bg", "infrared": "6Au + 9Bu"}, "mean_electronic_permittivity": 2.81}, "structure": {"cell": {"a": 4.387, "b": 7.013, "c": 6.562, "beta": 95.62}, "sites": [["Y", "2e", 0.0397, 0.25, 0.1326], ["Se", "2e", 0.8175, 0.25, 0.6486], ["O", "2e", 0.0777, 0.25, 0.4796], ["O", "4f", 0.0564, 0.574, 0.1806], ["F", "2e", 0.5392, 0.25, 0.1412]], "relaxed_in": "r²SCAN", "starting_structure": "a calculated one from the Materials Project"}, "ground_state": {"method": "r²SCAN", "program": "dft", "energy_above_hull_meV_per_atom": 11, "magnetic_order": "none"}, "notes_on_the_results": {"notes": ["Its lines under 50 cm⁻¹ aren't counted among the strongest, in the shares or in the efficiencies. They lie close to the laser's own line, and their areas go nearly as the inverse square of an unsure frequency. As calculated, and in percent of the strongest line above 50 cm⁻¹, the area is 5 at 49 cm⁻¹.", "In the vibration at 866 cm⁻¹, with the largest move of an atom taken as 0.1 Å, the first-order changes of length include +0.09 to +0.11 Å for Se–O (1.67 to 1.72 Å long, and changing most at 1.67) and −0.08 to −0.01 Å for Y–O (2.27 to 2.40 Å long, and changing most at 2.27).", "For the three strongest lines above 50 cm⁻¹, the sites with at least 15% of the kinetic energy are: O2 (52%) and O1 (40%) in the Ag line at 866 cm⁻¹; O1 (44%), O2 (39%) and Se (16%) in the Ag line at 786 cm⁻¹; O2 (85%) in the Bg line at 723 cm⁻¹. An element's sites are numbered in the structure's order.", "A separate calculation of its harmonic spectrum, by frozen waves, found no imaginary mode at its own wavevectors.", "The remaining notes are on the crystal's structure and ground state.", "Another structure of this formula, one from the Materials Project in space group P2_1/c, lies 7 meV per atom below the crystal."]}, "run_times": {"this_property": ["r²SCAN DFPT Γ-point phonons, permittivity and Born charges with their ground state (12 atoms, 48 k-points, further k-points of its own for the field's response): 40 s on 4 vCPUs (AMD EPYC 9R45).", "r²SCAN DFPT Raman tensors and χ⁽²⁾ with their ground state (12 atoms, 36 k-points, 60-point k-mesh for the density and further k-points of its own for the field's response): 54 s on 16 vCPUs (AMD EPYC).", "Together these used 17 vCPU-minutes."]}}